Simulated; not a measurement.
{"formula": "Nb2(PO4)3", "space_group": "C2/c", "property": "a calculation that gave no result", "of": {"calculation": "magnetocrystalline anisotropy", "settings": {"functional": "r2SCAN", "self-consistent": false}}, "method": {"name": "magnetocrystalline anisotropy, for the crystal as relaxed in r²SCAN", "program": "dft"}, "notes": ["The remaining notes are on the crystal's structure and ground state.", "Without a U, r²SCAN can turn an insulating oxide or halide with moments into a metal.", "r²SCAN can give a metal moments that are too large, or that the real one lacks, and can choose the wrong order."], "caution": "The crystal's structure or ground state is in some doubt; see the notes after the results.", "structure": {"cell": {"a": 15.166, "b": 8.751, "c": 8.925, "beta": 123.86}, "sites": [["Nb", "8f", 0.1073, 0.2491, 0.0757], ["P", "4e", 0, 0.4673, 0.25], ["P", "8f", 0.1404, 0.1114, 0.7449], ["O", "8f", 0.0465, 0.1822, 0.5738], ["O", "8f", 0.0653, 0.4318, 0.9176], ["O", "8f", 0.0768, 0.3682, 0.2331], ["O", "8f", 0.133, 0.138, 0.9064], ["O", "8f", 0.1421, 0.0625, 0.2191], ["O", "8f", 0.2429, 0.1789, 0.7789]], "relaxed_in": "r²SCAN", "starting_structure": "a measured one from the Crystallography Open Database"}, "ground_state": {"method": "r²SCAN", "program": "dft", "energy_above_hull_meV_per_atom": 0, "magnetic_order": "ferromagnetic", "kind_of_order_is_decided_in_this_method": false}, "notes_on_the_results": {"notes": ["The anisotropy is not settled, since the spins' response to spin–orbit coupling could not be solved.", "The remaining notes are on the crystal's structure and ground state.", "The crystal's relaxation began in space group R-3c with 34 atoms in the primitive cell, and didn't keep that symmetry.", "The magnetic order is undecided, since the lowest states are too close to rank with confidence.", "The ground state's Fermi level lies about 0.2 eV above a gap of about 3.4 eV, with 2 electrons between them for every 34 atoms."]}, "run_times": {"this_calculation": ["r²SCAN single point with force-theorem magnetic anisotropy, stopped by an error (34 atoms, 75 k-points, spin-polarised): 2.0 min on 16 vCPUs (AMD EPYC)."]}}